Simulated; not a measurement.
{"formula": "Cu5SnP", "space_group": "P4/mmm", "property": "Mössbauer parameters", "of": {"nucleus": "119Sn"}, "method": {"name": "r²SCAN", "program": "dft", "known_error": "In our tests its isomer shifts missed 27 measured ones by 0.12 mm/s on average, and its splittings were typically a quarter off, and too large for tin(II)."}, "notes": ["The parameters are for atoms at rest. Velocities are for the γ ray of 23.87 keV. The splitting has the sign of eQVzz, for the excited level's tabulated quadrupole moment Q of −132 mb (Stone, IAEA, INDC(NDS)-0833, 2021).", "The isomer shift is against CaSnO₃ or SnO₂, from the density at the nucleus by a straight line that is fitted to the measured shifts of 27 sites. How well it ranks similar crystals hasn't been tested.", "Spin–orbit coupling is left out, which can move the gradients at and beside Sn. In our tests it moved some heavy elements' by next to nothing, and Bi's in Bi₂Se₃ by over half.", "The remaining notes are on the crystal's structure and ground state.", "r²SCAN puts grey tin, the reference for Sn, about 0.1 eV per atom too far below white tin, the metal (against the real difference in Mehl et al., arXiv:2010.07168). So a metal's formation energy can be about 0.1 eV too high for each Sn atom, as our fit to measured intermetallics also finds, with a wide scatter. That changes its energy above the hull only where elemental Sn is a competing phase."], "values": {"sites": {"Sn": {"isomer_shift_mm_per_s": 1.57, "quadrupole_splitting_mm_per_s": 0.87, "Vzz_1e21_V_per_m2": -10.4, "asymmetry": 0, "Vzz_axis": "along c"}}}, "structure": {"cell": {"a": 3.926, "c": 6.275}, "sites": [["Cu", "1a", 0, 0, 0], ["Cu", "4i", 0, 0.5, 0.2944], ["Sn", "1c", 0.5, 0.5, 0], ["P", "1b", 0, 0, 0.5]], "relaxed_in": "r²SCAN", "starting_structure": "a calculated one from the Open Quantum Materials Database"}, "ground_state": {"method": "r²SCAN", "program": "dft", "energy_above_hull_meV_per_atom": 43, "magnetic_order": "none"}, "notes_on_the_results": {"notes": ["By Löwdin's projections, Sn's valence shell holds 1.53 s and 3.55 p electrons, of which the p orbital along the axis of Vzz holds 1.30 electrons, and the two across it 1.13 each on average. These counts move charge from anions to cations, so they compare only between sites with like neighbours, and to about 0.03 electron. In our tests an imbalance of under 0.2 electron followed the gradient poorly. In a few test crystals an s electron was worth about +3.6 mm/s of shift, and a p electron −0.4."]}, "run_times": {"this_property": ["r²SCAN single point with electric field gradients (7 atoms, 4,050 k-points): 15 s on 16 vCPUs (AMD EPYC).", "r²SCAN single point with electric field gradients (7 atoms, 1,792 k-points): 23 s on 4 vCPUs (AMD EPYC).", "r²SCAN single point (7 atoms, 968 k-points): 25 s on 4 vCPUs (AMD EPYC).", "Together these used 7.2 vCPU-minutes."]}}